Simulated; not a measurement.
{"formula": "B", "space_group": "Pnnm", "property": "self-trapping of a carrier as a small polaron", "of": {"carrier": "hole"}, "method": {"name": "r²SCAN supercell at one k-point, searched from several distortions in PBEsol, with the carrier's self-interaction avoided by taking its energy from an orbital of the distorted, neutral cell and its forces from a run with a twentieth of it", "program": "VASP 6.6.1, with our DFT code for the permittivities", "known_error": "In 34 cases in oxides and halides, of which only three were free holes, it agreed with measurement on whether a carrier traps itself."}, "notes": ["Only a few of the crystal's bonds and sites were distorted, so a trap elsewhere isn't ruled out.", "The remaining notes are on the crystal's structure and ground state.", "A real form can lie above another if it is made at high pressure or temperature. DFT can also misrank two forms, as r²SCAN puts rutile above anatase, and hcp Co above bcc.", "The gap in r²SCAN is typically 20 to 30% too narrow, by our tests."], "caution": "The crystal's structure or ground state is in some doubt; see the notes after the results.", "structure": {"cell": {"a": 5.032, "b": 5.6, "c": 6.935}, "sites": [["B", "4g", 0.1479, 0.2292, 0], ["B", "4g", 0.3302, 0.9807, 0], ["B", "4g", 0.3357, 0.4924, 0], ["B", "8h", 0.1531, 0.4072, 0.2081], ["B", "8h", 0.1606, 0.7192, 0.1253]], "relaxed_in": "r²SCAN", "starting_structure": "a calculated one from the Materials Project"}, "values": {"trapping_energy_eV": 0.0}, "ground_state": {"method": "r²SCAN", "program": "our DFT code", "energy_above_hull_meV_per_atom": 29, "magnetic_order": "none"}, "notes_on_the_results": {"notes": ["The supercell has 112 atoms, and its images lie 10.1 Å apart. In that cell, at one mean-value k-point, away from Γ, VASP relaxed four starting distortions with PBEsol, in which none bound the hole, and then the likeliest of them with r²SCAN. In r²SCAN, at that k-point, the undistorted cell's highest filled orbital is 100% on B, counting only what lies within spheres about the atoms.", "No self-trapped hole was found. From the likeliest starting structure it spread too far to count as localised in both functionals, even when the forces that it exerts on the atoms were artificially increased. So the trapping energy is given as 0. A large polaron, wider than the cell, isn't ruled out.", "The remaining notes are on the crystal's structure and ground state.", "Another structure of this formula, a measured one (COD 9017847) in space group R-3m, lies 29 meV per atom below the crystal."]}, "run_times": {"this_property": ["Our DFT code, r²SCAN single point (28 atoms, 48 k-points): 5 s on 4 vCPUs (AMD EPYC).", "Our DFT code, r²SCAN DFPT Γ-point phonons, permittivity and Born charges with their ground state (28 atoms, 72 k-points, further k-points of its own for the field's response): 5 s on one H100 GPU."]}}